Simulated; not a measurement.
{"film": "amorphous In–Ga–Zn oxide (In:Ga:Zn = 3:2:1)", "defect": "an oxygen vacancy", "method": "Plane-wave PAW DFT in VASP 6.6.1, with the potentials In_d, Ga_d_GW, Zn, O and H, at 450 eV, in a periodic amorphous cell of about 72 metal atoms, made self-consistent at the one k-point (¼, ¼, ¼). Each run begins with a rough one in PBEsol, which in a charged cell gives a BRMIX warning, as it starts from neutral atoms. Every run is a single point at a structure that r²SCAN relaxed in our DFT code, in a cell that a learned potential had quenched. A defect's structure is a minimum from a search about one site. It needn't be the lowest there, nor its charge the stable one. The cell has one defect for about 100 O, and a uniform background cancels any charge. Its O are matched to the perfect film's by the least movement, which also names any vacant site, and a distance from the defect is from the nearest of that site and its H. r²SCAN and LAK are meta-GGAs, and HSE06 is a screened hybrid. A quadrupole coupling, as NMR sees it, is C_Q = eQV_zz/h, where V_zz is the largest principal value in size of the electric field gradient at the nucleus, with the atoms at rest and no spin. η is that tensor's asymmetry, from 0 to 1, and near 1 the sign of C_Q means little. Q is 2.85783 for ²H, −25.58 for ¹⁷O, 772 for ¹¹⁵In, 107 for ⁷¹Ga and 122 for ⁶⁷Zn, in mb (Pyykkö, Mol. Phys. 116, 1328, 2018), the last good to 8%. The cores are frozen, so their polarisation is left out. The atoms described are any H, any hydroxyl's O, the nearest metal to any H on metal and, where electrons are trapped, the nearby metal or pair of metals whose spheres gain most s electrons in r²SCAN. Beside an H, those must also match the metals that hold the electrons in our DFT code. If that leaves no O or no metal, the most changed one is added, which is that within 4 Å whose 1s level the defect moves most, up or down. In, Ga and Zn count as bonded to O within 2.65, 2.35 and 2.5 Å, and to H within 2.45, 2.2 and 2.25, and H to O within 1.3.", "film's_making": "The film is modelled by 8 cubic, periodic and stoichiometric cells of 174 atoms, with no surface and no hydrogen of their own. A learned potential cooled each from a melt, at 10 K/ps from 1,900 to 700 K, at no pressure. r²SCAN relaxed the cells to zero pressure, though a cube keeps a shear stress of about 1 GPa, and aged them: it put a vacancy (neutral, and +2) or a proton at each O, or a hydride beside each metal atom, relaxed, undid that and relaxed again, and kept any form that was over 0.04 eV lower with no O–O or metal–metal bond. A wider search can still find lower ones. A sputtered or ALD film isn't made so, and its structure may differ.", "known_errors": "Against PySCF's r²SCAN with all electrons in 11 small molecules, the gradients at In, Ga and Zn were on average 10 to 12% too small with the usual potentials, and 2 to 4% with semicore ones, which free the next s and p shells. With either they were about 4% too small at O, and 3% too large at H. In four cells of amorphous InGaZnO₄, semicore potentials raised In's by 10%, Ga's by 9% and Zn's by 4%. No value here is corrected for that. In five defects' cells with the usual potentials, a cutoff of 600 eV or four k-points moved an element's in r²SCAN by under 1% on average. No larger cell was tried, and no second code has repeated a film.", "lab_check": "Against seven measured couplings of Zn, Ga and O in crystalline oxides and hydroxides, r²SCAN's median miss was 20%, which misses our bar of 15%, LAK's 20% and HSE06's 18%. r²SCAN's were 20 to 26% too small at three Ga, 43% at the one Zn, and up to 17% too large at three O. With semicore potentials, which we tried afterwards, its median miss was 18%. We found none at In or H, or in a film.", "series": "Quadrupole couplings: oxygen vacancies in amorphous In–Ga–Zn oxide (In:Ga:Zn = 3:2:1)", "cell": {"name": "cell 5, site 109", "atoms_with_no_defect": "In36 Ga24 Zn12 O102", "side_Å": 12.98, "film's_density_g/cm³": 6.15}, "charge": "+2", "metals_about_the_vacant_site_in_the_perfect_film": "InGa2Zn", "atoms_within_4_Å_of_the_defect_or_described_below,_by_their_numbers_in_this_cell,_xyz_in_Å": "the vacant site: 0.00 0.00 0.00; O 146: -0.02 -0.62 1.86; Zn 61: 2.22 0.64 -0.67; Ga 41: -0.14 1.22 2.16; O 111: -0.61 2.35 0.81; O 96: 0.95 1.79 -1.82; In 7: -1.92 -1.46 1.34; Ga 39: -0.63 1.28 -2.52; O 165: -0.78 -0.48 -2.97; O 94: -2.81 0.39 1.35; O 102: 2.05 -0.75 -2.37; O 167: 2.60 2.17 0.55; O 106: -1.88 2.32 -1.72; Ga 36: 1.14 -1.78 2.76; O 143: 3.43 -0.55 0.38; O 123: -2.85 -2.05 -0.58; In 15: -2.70 2.30 0.45; O 88: 1.57 1.51 2.84; In 18: 0.21 3.61 -0.78; Ga 45: 0.75 -1.77 -3.27; O 154: 1.84 -2.97 1.55; Zn 60: 3.19 0.54 2.07; O 151: -1.25 -3.46 1.22; In 26: -2.59 -1.53 -2.52; O 74: -0.20 -3.13 -2.45", "nuclei": [{"nucleus": "¹⁷O of atom 96", "is": "the most changed O within 4 Å", "neighbours_(and_how_many_O_each_metal_has)": "Ga at 1.81 Å (4 O), Zn at 2.06 Å (5 O), In at 2.23 Å (6 O), In at 2.31 Å (6 O)", "from_the_defect_Å": 2.72, "in_the_perfect_film": "Ga at 1.84 Å (4 O), Zn at 2.11 Å (5 O), In at 2.18 Å (6 O), In at 2.20 Å (6 O)", "moved_from_there_Å": 0.04, "in_the_perfect_film_in_r²SCAN": {"C_Q_MHz": 2.31, "η": 0.83}, "C_Q_MHz": {"r²SCAN": 2.6, "LAK": 2.35, "HSE06": 2.81}, "η": {"r²SCAN": 0.49, "LAK": 0.54, "HSE06": 0.42}}, {"nucleus": "⁷¹Ga of atom 39", "is": "the most changed metal within 4 Å", "neighbours": "O at 1.81, 1.82, 1.82 and 2.01 Å; nearest metal In at 2.85 Å", "from_the_defect_Å": 2.9, "in_the_perfect_film": "O at 1.84, 1.84, 1.85 and 1.88 Å; nearest metal Zn at 2.81 Å", "moved_from_there_Å": 1.05, "in_the_perfect_film_in_r²SCAN": {"C_Q_MHz": 9.9, "η": 0.21}, "C_Q_MHz": {"r²SCAN": 30.7, "LAK": 30.9, "HSE06": 32.1}, "η": {"r²SCAN": 0.25, "LAK": 0.25, "HSE06": 0.25}}], "other_atoms_within_4_Å": {"columns": "the atom (and its neighbours), its distance from the defect in Å, C_Q in MHz in the perfect film in r²SCAN, the same here in r²SCAN, LAK and HSE06, and η here in r²SCAN", "rows": ["O 146 (InGa2, was In2Ga2) 1.96 -3.01 4.57 4.20 4.78 0.79", "Zn 61 (5 O) 2.41 20.2 24.4 25.2 24.6 0.28", "Ga 41 (4 O, was 6 O) 2.49 -14.6 -13.5 -13.6 -14.1 0.65", "O 111 (In2Ga) 2.56 4.65 5.59 5.18 5.87 0.81", "In 7 (6 O) 2.76 219 269 266 282 0.89", "O 165 (In2Ga2) 3.11 3.57 3.13 2.87 3.26 0.70", "O 94 (In2Ga, was In2Ga2) 3.14 2.37 3.53 3.17 3.79 0.26", "O 102 (In2GaZn) 3.22 2.80 -2.90 -2.77 -2.98 0.72", "O 167 (In2Zn2) 3.43 2.72 2.99 2.74 3.19 0.90", "O 106 (In3Ga) 3.45 3.05 -3.78 -3.60 -3.93 0.72", "Ga 36 (4 O) 3.48 -7.5 3.2 3.3 3.7 0.33", "O 143 (InGaZn2) 3.49 2.50 -1.95 -1.77 -2.07 0.83", "O 123 (In3) 3.56 4.94 5.65 5.23 5.94 0.94", "In 15 (6 O) 3.58 -173 202 201 212 0.71", "O 88 (In2GaZn) 3.58 -2.19 2.18 2.08 2.27 0.94", "In 18 (6 O) 3.70 -81 -65 -64 -68 0.88", "Ga 45 (5 O, was 6 O) 3.80 16.0 -19.0 -19.2 -19.8 0.65", "O 154 (InGa2Zn, was Ga2Zn) 3.82 4.09 3.10 2.83 3.24 0.59", "Zn 60 (5 O) 3.83 -14.0 12.5 12.7 12.9 0.56", "O 151 (In3Zn) 3.88 -1.80 -2.38 -2.20 -2.49 0.34", "In 26 (4 O) 3.92 262 274 271 290 0.96", "O 74 (In2Ga) 3.98 2.23 2.13 1.90 2.19 0.51"]}, "run_times": ["r²SCAN ground state, with core levels and field gradients, in VASP, 2 runs (173 to 174 atoms): 596 to 830 s each on 16 vCPUs (Intel Xeon).", "LAK ground state, with core levels and field gradients, in VASP (173 atoms): 791 s on 16 vCPUs (AMD EPYC).", "HSE06 ground state, with core levels and field gradients, in VASP (173 atoms): 2,828 s on 16 vCPUs (Intel Xeon)."]}